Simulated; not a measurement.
{"formula": "NiSO3·6H2O", "space_group": "R3", "property": "relaxed structure and formation energy", "method": {"name": "r²SCAN+U+rVV10 (U = 2.4 eV on Ni)", "program": "dft", "known_error": "On molecular and organic crystals with hydrogen in our tests, none with a Hubbard U, it put 14 formation energies 0.1 eV per atom below their measured enthalpies, and made volumes 5% too small, on average. Its competing phases and elements may have used any of our builds. Put on one zero, their energies agreed within 0.13 meV per atom in nine of ten, but about one magnetic run in fifty ended in another state."}, "notes": ["A learned potential took the relaxation's first steps, and DFT finished it. No distortion of lower symmetry was looked for, except any that an order of spins or orbitals brings, so the crystal may be unstable against one.", "The hull is built from a list of measured and predicted phases of these elements, in the same method. Most of those were relaxed by a learned potential and then loosely by DFT, which in a few left the potential's cell as it was.", "The energies of the metals with a U, and of O₂, F₂ and Cl₂, each have a shift that is fitted to measured formation enthalpies.", "The formation energy leaves out zero-point energy, which matters with so much hydrogen.", "A label such as H1 counts that element's sites, in the structure's order.", "The formation energy is relative to Ni's fitted energy, H₂ molecules, orthorhombic S₈ and O₂'s fitted energy.", "Our list of phases has no other structure of this formula, so none was compared.", "In our tests on oxides of divalent Mn or Ni, the gap in r²SCAN with a U was mostly too narrow, by up to 1.8 eV.", "r²SCAN+U+rVV10 can choose the wrong magnetic order, or give one to a crystal that really has none."], "caution": "Some of these results are doubtful; see the notes after them.", "values": {"formation_energy_eV_per_atom": -1.14, "energy_above_hull_meV_per_atom": 28, "band_gap_eV": 4.46, "gap_is_direct": false, "least_direct_gap_eV": 4.48, "density_g_per_cm3": 2.08, "volume_Å3_per_atom": 8.55, "magnetic_order": "ferromagnetic", "kind_of_order_is_decided_in_this_method": false, "net_moment_μB_per_formula_unit": 2.0, "dimensions_of_bonding": 0, "is_polar": true, "nearest_neighbours_Å": {"H–O": 0.98, "S–O": 1.54, "Ni–O": 2.04}, "neighbours": {"Ni": "6 O (3 at 2.04 and 3 at 2.08 Å) [NiO₆ octahedron, angles 88 to 96°]", "H1, H2 and H4": "1 O at 0.98 to 1.00 Å, facing 1 O at 1.65 to 1.73 Å (O–H···O 166 to 175°)", "H3": "1 O at 0.98 Å, facing 1 O at 1.78 Å (O–H···O 163°)", "S": "3 O at 1.54 Å", "O1 and O3": "2 H at 0.98 to 1.00 Å (105 to 108° apart) and 1 Ni at 2.04 to 2.08 Å", "O2": "1 S at 1.54 Å"}, "lowest_mixture_of_other_formulas": [{"formula": "NiSO4·7H2O", "space_group": "P2_12_12_1", "share_of_atoms": 0.839, "formation_energy_eV_per_atom": -1.197, "structure_is_from": "the Materials Project"}, {"formula": "H2O", "space_group": "R-3", "share_of_atoms": 0.112, "formation_energy_eV_per_atom": -1.085, "structure_is_from": "the Materials Project"}, {"formula": "Ni(OH)2", "space_group": "Cm", "share_of_atoms": 0.031, "formation_energy_eV_per_atom": -1.16, "structure_is_from": "OQMD"}, {"formula": "NiS2", "space_group": "Pa-3", "share_of_atoms": 0.019, "formation_energy_eV_per_atom": -0.356, "structure_is_from": "the Materials Project"}], "energy_above_that_mixture_meV_per_atom": 28}, "measured": ["Measured at an unlisted temperature: a = 8.725 Å and c = 9.204 Å (Baggio and Becka, Acta Crystallographica B 25, 1150, 1969; COD 2106829). The relaxed volume is 2.8% smaller. Only the cell is compared, since that entry's coordinates are uncertain.", "Measured: density 2.034 g/cm³ (hexagonal, X-ray diffraction).", "Measured: density 2.027 g/cm³ (hexagonal, flotation).", "Measured: volume 8.79 Å³/atom (diffraction)."], "structure": {"cell": {"a": 8.67, "c": 9.063}, "sites": [["Ni", "3a", 0, 0, 0.0043], ["H", "9b", 0.0152, 0.5972, 0.7837], ["H", "9b", 0.0262, 0.8435, 0.2471], ["H", "9b", 0.0399, 0.4832, 0.5073], ["H", "9b", 0.134, 0.3665, 0.5042], ["S", "3a", 0, 0, 0.4996], ["O", "9b", 0.0008, 0.2023, 0.8882], ["O", "9b", 0.0525, 0.8715, 0.4276], ["O", "9b", 0.1431, 0.6701, 0.8088]], "relaxed_in": "r²SCAN+U+rVV10 (U = 2.4 eV on Ni)", "before_relaxation": {"source": "a calculated one from the Open Quantum Materials Database", "space_group": "R3", "cell": {"a": 8.581, "c": 8.807}, "sites": [["Ni", "3a", 0, 0, 0], ["H", "9b", 0.0107, 0.5979, 0.7837], ["H", "9b", 0.03, 0.8456, 0.2515], ["H", "9b", 0.0308, 0.4844, 0.5066], ["H", "9b", 0.1276, 0.3637, 0.5004], ["S", "3a", 0, 0, 0.5077], ["O", "9b", 0.0059, 0.2052, 0.8841], ["O", "9b", 0.0561, 0.8724, 0.4318], ["O", "9b", 0.1419, 0.67, 0.8094]]}}, "notes_on_the_results": {"notes": ["The lowest orders that were compared lie within 1 meV per magnetic atom of each other, so in this method the crystal would order only below about 10 K, if at all, unless other pairs of spins couple more strongly.", "The strongest bonds, judged by their lengths, form separate NiO₆H₁₂ and SO₃ groups, and the shortest contact between those is H–O at 1.65 Å. Between atoms other than H it is O–O at 2.64 Å.", "The relaxed crystal is itself among the listed phases, and the Materials Project or the COD lists a sample in its space group.", "The magnetic order is undecided, since the lowest states are too close to rank with confidence.", "Occupations of the d shells' natural orbitals, out of 1 for each spin, with U = 2.4 eV on Ni: Ni, majority 1.00 × 5 and minority 1.00 × 3, 0.12 × 2.", "The band gap is indirect, from the zone-boundary point k = (0, 1, 0.5) to the zone-boundary point k = (0.5, 0, 0.5). Both edges of the gap belong to the minority spin. The least direct gap within one spin lies at the zone-boundary point k = (0, 1, 0.5). Here k is in the reciprocal axes of the conventional cell."]}, "run_times": {"relaxation_and_ground_state": ["The learned potential PET-OMat, first guess at the structure, which DFT may not use (23 atoms): 13 s on 4 vCPUs (AMD EPYC).", "r²SCAN+U+rVV10 single point, 6 runs (spin-polarised): from 6 s (23 atoms, 54 k-points) to 15 s (46 atoms, 32 k-points, light settings) on 16 vCPUs (AMD EPYC), summing to 58 s.", "r²SCAN+U+rVV10 relaxation, 4 runs (spin-polarised): from 16 s (23 atoms, 196 k-points, 2 steps) to 69 s (46 atoms, 128 k-points, 2 steps) on 16 vCPUs (AMD EPYC), summing to 2.0 min.", "r²SCAN+U+rVV10 single point (23 atoms, 54 k-points, light settings): 21 s on 4 vCPUs (AMD EPYC).", "r²SCAN+U+rVV10 single point with band energies, 2 runs (23 atoms, 256 k-points, spin-polarised): 20 s (bands at 33 k-points) and 22 s (bands at 70 k-points) on 16 vCPUs (AMD EPYC).", "Together these used 62 vCPU-minutes."]}}